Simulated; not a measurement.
{"subject": "A step of wet etching: the B–O bond of B(OH)F–OSi(OH)₃, attacked in water by HO₂⁻, keeping its O–O bond, with 3 further water molecules", "context": "The cluster is a free molecule that stands for one site of borosilicate glass, with no lattice to hold it. The etchant is met in the SC-1 clean. Clusters and etchants are crossed systematically, so this needn't be a workable etch, and one step's rate isn't a film's etch rate.", "cluster_smiles": "O[Si](O)(O)[O:2][B:1](O)F", "etchant_smiles": "[O-:3]O", "numbered_atoms": "1 is the centre, 2 leaves it, and 3 or an atom like it attacks. Protons on N, O, S and halogens are free to move, so the names are of the starting forms.", "total_charge": -1, "method": {"search": "A learned potential (OrbMol-v2), with a correction for the solvent that we fitted to DFT, searched at random for the complexes, intermediates and saddles, with protons passing directly or by way of the other molecules. It kept only paths on which the named etchant breaks the named bond, though a water may bind the centre too, and which leave the cluster's other bonds whole. So an attack by another of the molecules, on another bond or on a capping group may be faster. Most of that search ran on a quicker network that we taught to copy the potential, which then refined the lowest. All structures are closed shells, so no path by way of radicals, or of the solid's own electrons and holes, was searched.", "structures_and_vibrations": "B3LYP-D4 in PySCF, in a C-PCM continuum of water with SMD's radii (but at least 2 Å for metals), then converged the lowest candidates, followed each saddle downhill to both its ends by relaxations in short steps, and gave the vibrations, by differences of its forces. Its basis is def2-SVP on H to F, and def2-TZVP on heavier atoms without the main groups' f functions, with diffuse functions on N, chalcogens and halogens. Every structure, vibration and energy here is from DFT or beyond. ", "energies": "Final energies are single points by PySCF, in the def2-TZVPD basis with density fitting, in SMD's continuum of water at 25 °C, with SMD18's radii for Br and I and at least 2 Å for each metal. Elements past Kr have def2's scalar-relativistic core potentials, and there is no other relativity, no spin–orbit coupling and no counterpoise correction. The second continuum is C-PCM, with 1.2 times the van der Waals radii (1.32 Å for H, and at least 2.4 Å for metals) and no surface tensions. The values in a vacuum are on the same structures. There most ions with two or more negative charges don't bind their last electrons, which only the basis holds in. CCSD(T) is a composite estimate of its basis limit in a vacuum, with ωB97M-V's solvation energy added: Hartree–Fock in quadruple zeta, MP2's correlation extrapolated from triple and quadruple zeta (both by PySCF), and Psi4's DLPNO-CCSD(T) less its local MP2 in triple zeta, with its normal cut-offs, but for a tight one on pairs and looser ones on triples. The bases are jun-cc-pV(n+d)Z for H, B to F and Al to Cl, cc-pwCVnZ for the d block, and aug-cc-pwCVnZ less its highest diffuse shell for the heavier p block, with core potentials from Cu on. The d block's outer cores and the heavier p block's d shells are correlated, and other cores are frozen. On 14 small reactions of ours, the local approximation was 0.014 eV (0.6% of their mean size) from canonical CCSD(T) on average, and at most 0.04 eV (3%), and bound every complex a little too weakly.", "charges_and_bond_orders": "Charges, Wiberg's bond orders (both in intrinsic atomic orbitals) and frontier levels are ωB97M-V's in SMD. Atoms are numbered by their lines in that point's own structure, and angles are in degrees.", "free_energies": "A free energy adds to each method's energy the zero-point and thermal terms of a rigid rotor and harmonic oscillator, with Grimme's free-rotor entropy for soft modes, at 1 mol/L. Each state is the lowest arrangement that was found for it, with no symmetry number or entropy of conformers, so values are for one bond. Changes of conformer and of hydrogen bonds, the moves of protons away from an intermediate's centre or within the reactants' and products' complexes, and a metal's uptake of water are all taken to be fast.", "barriers_and_rates": "The barrier is the largest rise in free energy along the path, from the separate reactants, their complex, or any intermediate that is reached before that rise's top. B3LYP-D4, with estimated thermal terms, judges which minima off the path are so reached. But where such a minimum seemed deep enough to raise the barrier, and its way in lay within about 30 kJ/mol of that top, ωB97M-V at 25 °C settles it for all methods. Every method's barrier is along the path that is lowest by ωB97M-V, which needn't be its own lowest. Rates are Eyring's, with no tunnelling or recrossing. The continuum is that of pure water at 25 °C at every temperature, which is a rough stand-in for a hot or concentrated bath, and its own entropy is counted in the energy. Bringing molecules together costs a gas's entropy here, so a barrier from the separate reactants probably grows too fast with temperature, by roughly 15 kJ/mol in 100 K, and these rates give no reliable activation energy."}, "known_errors": "These calculations missed their check against measurements, in every method. On 31 measured rates of molecules in water, ωB97M-V's barriers are 13 kJ/mol (17%) off on average, which is over a hundredfold in rate. It orders 49 of 53 clearly different pairs of molecules' rates rightly, but its differences are about as far off as the measured ones are large. Against 19 etch rates of Si, Ge and their compounds, each taken as one site's barrier, it's 27 kJ/mol (30%) off, and orders only 16 of 21 clear pairs rightly, so it doesn't predict selectivities. Its 22 activation energies are 30 kJ/mol (51%) too low on average. No molecule tested an oxidation, fluoride's attack on Si, or any bond of Si or Ge but Si–O, and nothing tested HfO₂, ZrO₂, a low-k film or any III–V compound but AlN. For four reactions of fluoroborates, ωB97M-V's barriers are 16 kJ/mol (17%) off on average. In our own tests, three new searches in place of the one, with an earlier and less thorough way of following them up, moved 102 barriers by 4 kJ/mol (6%) on average, 13 of them by over 10, and by at most 26. Converging and vibrating the structures again in a triple-zeta basis on every atom moved 21 smaller cases' barriers by 1.2 kJ/mol (1.4%) on average, and by at most 4. The forces leave out the grid's response. Adding it, on a finer grid, moved 34 structures' free energies by 0.3 kJ/mol on average (0.4% of a typical barrier), and by at most 3.", "separate_reactants": {"about": "The zero of every level is the cluster alone at 1 mol/L, and the etchant together with its waters at 1 mol/L, each in the continuum. The etchant's waters are arranged as in a further search, for forms with fewer hydrogen bonds, whose softer vibrations lower the free energy. ", "cluster": {"centre": "B2", "centre's_charge": 1.08, "centre's_neighbours": [{"atoms": "B2–O4", "group": "O(Si), which leaves", "length_ang": 1.362, "bond_order": 0.97, "charge": -0.88, "hydrogen_bonds_accepted": 0}, {"atoms": "B2–O1", "group": "OH", "length_ang": 1.352, "bond_order": 1.04, "charge": -0.75, "hydrogen_bonds_accepted": 0, "angle_from_the_leaving_atom": 126}, {"atoms": "B2–F3", "group": "F", "length_ang": 1.349, "bond_order": 0.84, "charge": -0.45, "hydrogen_bonds_accepted": 0, "angle_from_the_leaving_atom": 117}], "highest_filled_eV": -11.726, "lowest_empty_eV": 0.464}, "etchant_with_its_waters": {"molecules": "HO₂⁻ + 3 H₂O", "highest_filled_eV": -8.871, "imaginary_modes_counted_as_real_per_cm": ["54i"]}}, "mechanism": "associative: the centre takes a new group, and the bond breaks afterwards", "lowest_path_found": [{"point": "the reactants' complex", "molecules": "BSiH₃O₅F⁻ + H₂O₂ + 3 H₂O", "free_energy_at_25_C_kJ_per_mol": {"ωB97M-V": -9.8, "PBE0-D3(BJ)": -16.7, "r²SCAN-D4": -17.7, "LC-ωPBE-D3(BJ)": -7.5, "ωB97M-V in C-PCM": -18.4}, "energy_without_thermal_terms_by_ωB97M-V_kJ_per_mol": -88.8, "centre": "B6", "centre's_charge": 1.06, "centre's_neighbours": [{"atoms": "B6–O5", "group": "O(Si), which leaves", "length_ang": 1.35, "bond_order": 1.01, "charge": -0.88, "hydrogen_bonds_accepted": 0}, {"atoms": "B6–O7", "group": "OH", "length_ang": 1.349, "bond_order": 1.07, "charge": -0.77, "hydrogen_bonds_accepted": 0, "angle_from_the_leaving_atom": 128}, {"atoms": "B6–F8", "group": "F", "length_ang": 1.364, "bond_order": 0.81, "charge": -0.47, "hydrogen_bonds_accepted": 0, "angle_from_the_leaving_atom": 116}]}, {"point": "saddle 1", "what": "Between the two ends of its descents, B6–O10 forms and H14 moves from O10 to O1.", "unstable_mode_per_cm": "258i", "that_mode_mostly_changes": ["B6–O10", "O1–H14"], "free_energy_at_25_C_kJ_per_mol": {"ωB97M-V": 5.2, "PBE0-D3(BJ)": 0.7, "r²SCAN-D4": -5.7, "LC-ωPBE-D3(BJ)": 8.6, "ωB97M-V in C-PCM": -4.9}, "energy_without_thermal_terms_by_ωB97M-V_kJ_per_mol": -78.3, "centre": "B6", "centre's_charge": 0.97, "centre's_neighbours": [{"atoms": "B6–O5", "group": "O(Si), which leaves", "length_ang": 1.386, "bond_order": 0.93, "charge": -0.9, "hydrogen_bonds_accepted": 0}, {"atoms": "B6–O7", "group": "OH", "length_ang": 1.386, "bond_order": 0.94, "charge": -0.78, "hydrogen_bonds_accepted": 1, "angle_from_the_leaving_atom": 123}, {"atoms": "B6–F8", "group": "F", "length_ang": 1.379, "bond_order": 0.78, "charge": -0.48, "hydrogen_bonds_accepted": 0, "angle_from_the_leaving_atom": 115}, {"atoms": "B6–O10", "group": "OH(O)", "length_ang": 1.985, "bond_order": 0.29, "charge": -0.39, "hydrogen_bonds_accepted": 0, "angle_from_the_leaving_atom": 100}], "other_changing_bonds": [{"atoms": "O1–H14", "length_ang": 1.394, "bond_order": 0.27}, {"atoms": "O10–H14", "length_ang": 1.082, "bond_order": 0.56}]}, {"point": "intermediate 1", "what": "an adduct", "molecules": "BSiH₅O₇F⁻ + 3 H₂O", "free_energy_at_25_C_kJ_per_mol": {"ωB97M-V": -59.0, "PBE0-D3(BJ)": -57.6, "r²SCAN-D4": -63.5, "LC-ωPBE-D3(BJ)": -55.3, "ωB97M-V in C-PCM": -67.4}, "energy_without_thermal_terms_by_ωB97M-V_kJ_per_mol": -151.9, "centre": "B6", "centre's_charge": 0.94, "centre's_neighbours": [{"atoms": "B6–O5", "group": "O(Si), which leaves", "length_ang": 1.447, "bond_order": 0.8, "charge": -0.91, "hydrogen_bonds_accepted": 0}, {"atoms": "B6–O7", "group": "OH", "length_ang": 1.456, "bond_order": 0.79, "charge": -0.77, "hydrogen_bonds_accepted": 1, "angle_from_the_leaving_atom": 111}, {"atoms": "B6–F8", "group": "F", "length_ang": 1.434, "bond_order": 0.7, "charge": -0.53, "hydrogen_bonds_accepted": 0, "angle_from_the_leaving_atom": 108}, {"atoms": "B6–O9", "group": "O(O)", "length_ang": 1.5, "bond_order": 0.68, "charge": -0.45, "hydrogen_bonds_accepted": 1, "angle_from_the_leaving_atom": 113}]}, {"point": "saddle 2", "what": "Between the two ends of its descents, B6–O5 breaks.", "unstable_mode_per_cm": "86i", "that_mode_mostly_changes": ["O5–B6"], "free_energy_at_25_C_kJ_per_mol": {"ωB97M-V": 21.9, "PBE0-D3(BJ)": 24.9, "r²SCAN-D4": 14.3, "LC-ωPBE-D3(BJ)": 30.2, "ωB97M-V in C-PCM": 17.6}, "energy_without_thermal_terms_by_ωB97M-V_kJ_per_mol": -57.0, "centre": "B6", "centre's_charge": 1.01, "centre's_neighbours": [{"atoms": "B6–O5", "group": "O(Si), which leaves", "length_ang": 2.39, "bond_order": 0.14, "charge": -1.03, "hydrogen_bonds_accepted": 2}, {"atoms": "B6–O7", "group": "OH", "length_ang": 1.344, "bond_order": 1.06, "charge": -0.76, "hydrogen_bonds_accepted": 0, "angle_from_the_leaving_atom": 96}, {"atoms": "B6–F8", "group": "F", "length_ang": 1.363, "bond_order": 0.8, "charge": -0.45, "hydrogen_bonds_accepted": 0, "angle_from_the_leaving_atom": 95}, {"atoms": "B6–O9", "group": "O(O)", "length_ang": 1.392, "bond_order": 0.89, "charge": -0.43, "hydrogen_bonds_accepted": 0, "angle_from_the_leaving_atom": 95}]}, {"point": "the products' complex", "molecules": "BH₃O₄F⁻ + SiH₄O₄ + 2 H₂O", "free_energy_at_25_C_kJ_per_mol": {"ωB97M-V": -45.9, "PBE0-D3(BJ)": -42.5, "r²SCAN-D4": -47.7, "LC-ωPBE-D3(BJ)": -43.4, "ωB97M-V in C-PCM": -46.8}, "energy_without_thermal_terms_by_ωB97M-V_kJ_per_mol": -130.2, "centre": "B6", "centre's_charge": 0.94, "centre's_neighbours": [{"atoms": "B6–O5", "group": "OH(Si), which leaves", "length_ang": 3.576, "bond_order": 0, "charge": -0.95, "hydrogen_bonds_accepted": 0}, {"atoms": "B6–O7", "group": "OH", "length_ang": 1.465, "bond_order": 0.77, "charge": -0.78, "hydrogen_bonds_accepted": 1}, {"atoms": "B6–F8", "group": "F", "length_ang": 1.434, "bond_order": 0.7, "charge": -0.53, "hydrogen_bonds_accepted": 0}, {"atoms": "B6–O9", "group": "O(O)", "length_ang": 1.509, "bond_order": 0.67, "charge": -0.45, "hydrogen_bonds_accepted": 1}, {"atoms": "B6–O12", "group": "OH", "length_ang": 1.436, "bond_order": 0.84, "charge": -0.82, "hydrogen_bonds_accepted": 0}], "imaginary_modes_counted_as_real_per_cm": ["72i"]}], "barrier": {"at_25_C_kJ_per_mol": {"ωB97M-V": 80.9, "PBE0-D3(BJ)": 82.5, "r²SCAN-D4": 77.8, "LC-ωPBE-D3(BJ)": 85.5, "ωB97M-V in C-PCM": 84.9}, "range_over_the_methods_kJ_per_mol": 7.7, "that_range_as_percent_of_ωB97M-V's_barrier": 10, "by_ωB97M-V_it_runs": "from intermediate 1 to saddle 2", "its_parts_by_ωB97M-V_kJ_per_mol": {"energy_in_a_vacuum": 85.5, "the_continuum": 9.4, "zero_point_energy": -9.2, "thermal_enthalpy": 3.1, "minus_T_times_entropy": -7.8}, "the_same_rise_by_the_structures'_B3LYP-D4_kJ_per_mol": 85.0}, "rates": [{"celsius": 25, "barrier_by_ωB97M-V_kJ_per_mol": 80.9, "log10_of_the_rate_per_second_with_1_mol_per_L_of_etchant": {"ωB97M-V": -1.4, "PBE0-D3(BJ)": -1.7, "r²SCAN-D4": -0.8, "LC-ωPBE-D3(BJ)": -2.2, "ωB97M-V in C-PCM": -2.1}, "log10_of_the_dilute_rate_constant_from_the_separate_reactants_by_ωB97M-V_L_per_mol_s": 9.0}, {"celsius": 80, "barrier_by_ωB97M-V_kJ_per_mol": 80.1, "log10_of_the_rate_per_second_with_1_mol_per_L_of_etchant": {"ωB97M-V": 1.0, "PBE0-D3(BJ)": 0.8, "r²SCAN-D4": 1.5, "LC-ωPBE-D3(BJ)": 0.4, "ωB97M-V in C-PCM": 0.4}}], "another_path": {"mechanism": "associative: the centre takes a new group, and the bond breaks afterwards", "points": ["the reactants' complex", "saddle 1", "intermediate 1", {"point": "saddle 3", "what": "Between the two ends of its descents, H18 moves from O11 to O5 and H19 moves from O13 to O11.", "unstable_mode_per_cm": "624i", "that_mode_mostly_changes": ["O5–H18", "O11–H18"], "free_energy_at_25_C_kJ_per_mol": {"ωB97M-V": 13.8, "PBE0-D3(BJ)": 8.5, "r²SCAN-D4": -2.0, "LC-ωPBE-D3(BJ)": 12.9, "ωB97M-V in C-PCM": 14.6}, "energy_without_thermal_terms_by_ωB97M-V_kJ_per_mol": -69.5, "centre": "B6", "centre's_charge": 0.94, "centre's_neighbours": [{"atoms": "B6–O5", "group": "O(Si), which leaves", "length_ang": 1.509, "bond_order": 0.67, "charge": -0.83, "hydrogen_bonds_accepted": 1}, {"atoms": "B6–O7", "group": "OH", "length_ang": 1.431, "bond_order": 0.86, "charge": -0.78, "hydrogen_bonds_accepted": 1, "angle_from_the_leaving_atom": 107}, {"atoms": "B6–F8", "group": "F", "length_ang": 1.421, "bond_order": 0.71, "charge": -0.51, "hydrogen_bonds_accepted": 0, "angle_from_the_leaving_atom": 106}, {"atoms": "B6–O9", "group": "O(O)", "length_ang": 1.491, "bond_order": 0.72, "charge": -0.45, "hydrogen_bonds_accepted": 1, "angle_from_the_leaving_atom": 111}], "other_changing_bonds": [{"atoms": "O5–H18", "length_ang": 1.232, "bond_order": 0.38}, {"atoms": "O11–H18", "length_ang": 1.188, "bond_order": 0.44}, {"atoms": "O11–H19", "length_ang": 1.028, "bond_order": 0.65}, {"atoms": "O13–H19", "length_ang": 1.557, "bond_order": 0.18}]}, {"point": "intermediate 2", "what": "an adduct", "molecules": "BSiH₅O₇F⁻ + 3 H₂O", "free_energy_at_25_C_kJ_per_mol": {"ωB97M-V": 5.7, "PBE0-D3(BJ)": 5.5, "r²SCAN-D4": -1.4, "LC-ωPBE-D3(BJ)": 7.8, "ωB97M-V in C-PCM": 2.6}, "energy_without_thermal_terms_by_ωB97M-V_kJ_per_mol": -81.4, "centre": "B6", "centre's_charge": 0.97, "centre's_neighbours": [{"atoms": "B6–O5", "group": "OH(Si), which leaves", "length_ang": 1.561, "bond_order": 0.58, "charge": -0.77, "hydrogen_bonds_accepted": 0}, {"atoms": "B6–O7", "group": "OH", "length_ang": 1.421, "bond_order": 0.88, "charge": -0.81, "hydrogen_bonds_accepted": 0, "angle_from_the_leaving_atom": 109}, {"atoms": "B6–F8", "group": "F", "length_ang": 1.407, "bond_order": 0.73, "charge": -0.51, "hydrogen_bonds_accepted": 0, "angle_from_the_leaving_atom": 107}, {"atoms": "B6–O9", "group": "O(O)", "length_ang": 1.465, "bond_order": 0.74, "charge": -0.47, "hydrogen_bonds_accepted": 0, "angle_from_the_leaving_atom": 107}]}, {"point": "saddle 4", "what": "Between the two ends of its descents, B6–O5 breaks.", "unstable_mode_per_cm": "177i", "that_mode_mostly_changes": ["O5–B6"], "free_energy_at_25_C_kJ_per_mol": {"ωB97M-V": 24.1, "PBE0-D3(BJ)": 26.6, "r²SCAN-D4": 16.7, "LC-ωPBE-D3(BJ)": 33.1, "ωB97M-V in C-PCM": 18.1}, "energy_without_thermal_terms_by_ωB97M-V_kJ_per_mol": -64.4, "centre": "B6", "centre's_charge": 0.99, "centre's_neighbours": [{"atoms": "B6–O5", "group": "OH(Si), which leaves", "length_ang": 2.045, "bond_order": 0.26, "charge": -0.85, "hydrogen_bonds_accepted": 0}, {"atoms": "B6–O7", "group": "OH", "length_ang": 1.365, "bond_order": 1.0, "charge": -0.78, "hydrogen_bonds_accepted": 0, "angle_from_the_leaving_atom": 101}, {"atoms": "B6–F8", "group": "F", "length_ang": 1.369, "bond_order": 0.79, "charge": -0.47, "hydrogen_bonds_accepted": 0, "angle_from_the_leaving_atom": 96}, {"atoms": "B6–O9", "group": "O(O)", "length_ang": 1.407, "bond_order": 0.86, "charge": -0.45, "hydrogen_bonds_accepted": 0, "angle_from_the_leaving_atom": 100}]}, "the products' complex"], "barrier_at_25_C_kJ_per_mol": {"ωB97M-V": 83.1, "PBE0-D3(BJ)": 84.2, "r²SCAN-D4": 80.2, "LC-ωPBE-D3(BJ)": 88.4, "ωB97M-V in C-PCM": 85.4}}, "net_reaction": {"about": "That bond's reaction with the neutral reagent, between separate molecules in the continuum with no explicit water, each at 1 mol/L but for water, which is pure. Against eight measured equilibria, ωB97M-V's net reactions are 28 kJ/mol (109%) too favourable for the four in which HF replaces a borate's OH, and 6 (47%) off on average for the rest.", "smiles": "OB(F)O[Si](O)(O)O + OO >> OOB(O)F + O[Si](O)(O)O", "free_energy_at_25_C_kJ_per_mol": {"ωB97M-V": 10.3, "PBE0-D3(BJ)": 10.6, "r²SCAN-D4": 7.6, "LC-ωPBE-D3(BJ)": 11.5, "CCSD(T)": 10.3, "ωB97M-V in C-PCM": 12.0}, "energy_without_thermal_terms_by_ωB97M-V_kJ_per_mol": 15.1}, "starts_in_the_search": 9708, "series": ["B–OSi(OH)₃, with OH or F on the centre, in which what changes is the number of F groups on the centre", "B(OH)F–OSi(OH)₃ with each etchant"], "structures_ang": {"the separate cluster": ["O 2.214 0.221 0.915", "B 1.408 1.236 0.529", "F 1.891 2.487 0.670", "O 0.155 1.106 0.010", "Si -0.837 -0.156 -0.343", "O -2.262 -0.012 0.423", "O 0.053 -1.451 0.114", "O -1.266 -0.151 -1.909", "H 1.799 -0.653 0.785", "H -2.289 -0.008 1.391", "H -0.277 -2.356 0.008", "H -0.589 -0.264 -2.593"], "the reactants' complex": ["O 0.563 -0.860 0.167", "Si 1.045 0.219 1.230", "O 2.073 -0.481 2.314", "O 1.780 1.510 0.516", "O -0.170 0.861 2.155", "B -1.436 1.331 2.194", "O -2.425 1.151 1.296", "F -1.766 2.074 3.288", "O 1.698 -0.523 -2.164", "O 1.665 0.922 -2.191", "O 0.079 -3.383 0.917", "O -0.899 1.320 -2.812", "O -1.775 -0.327 -0.823", "H 0.726 1.115 -2.486", "H 2.376 0.047 3.066", "H 1.815 1.447 -0.467", "H 1.276 -0.728 -1.265", "H -1.314 0.693 -2.167", "H 0.292 -2.445 0.652", "H -2.209 0.589 0.501", "H -1.138 0.979 -3.688", "H -2.307 -1.123 -0.967", "H 0.925 -3.755 1.203", "H -0.875 -0.634 -0.472"], "saddle 1": ["O 0.550 -1.243 1.177", "Si 1.601 -0.037 1.162", "O 2.917 -0.250 2.133", "O 2.305 0.285 -0.286", "O 0.787 1.312 1.688", "B -0.528 1.730 1.565", "O -1.102 2.089 0.356", "F -1.040 2.406 2.653", "O -2.470 -0.164 0.851", "O -1.459 0.002 1.862", "O 0.000 -2.671 -0.958", "O -1.056 -0.862 -2.662", "O 0.303 1.291 -1.828", "H -0.657 -0.657 1.557", "H 2.758 -0.626 3.011", "H 1.686 0.658 -0.959", "H -2.311 0.644 0.309", "H -0.841 -1.150 -3.561", "H -0.636 -3.342 -0.668", "H -0.572 1.844 -0.443", "H -0.692 -1.571 -2.065", "H -0.201 0.524 -2.221", "H 0.222 -2.141 -0.131", "H 0.437 1.929 -2.544"], "intermediate 1": ["O 1.728 -0.395 -1.125", "Si 1.723 0.261 0.387", "O 1.049 1.751 0.343", "O 3.273 0.387 0.918", "O 1.002 -0.739 1.423", "B -0.230 -1.495 1.474", "O -1.279 -0.718 2.117", "F 0.017 -2.714 2.187", "O -0.767 -1.835 0.115", "O 0.182 -2.620 -0.650", "O 0.213 0.770 -2.974", "O -1.587 1.685 0.948", "O -1.904 0.172 -1.399", "H 1.229 0.086 -1.846", "H 0.083 1.824 0.556", "H 0.806 -1.922 -0.972", "H -2.094 -1.231 2.219", "H -1.574 0.841 1.476", "H 3.896 0.895 0.379", "H 0.330 1.732 -3.018", "H -2.001 2.357 1.509", "H -1.962 0.866 -0.711", "H -0.623 0.631 -2.452", "H -1.511 -0.588 -0.904"], "saddle 2": ["O -0.086 0.080 3.372", "Si 0.873 -0.098 2.030", "O 2.025 1.101 2.026", "O 1.583 -1.551 2.390", "O 0.123 -0.055 0.636", "B 1.355 -0.818 -1.265", "O 0.374 -1.590 -1.763", "F 2.344 -1.417 -0.544", "O 1.740 0.454 -1.678", "O 0.773 1.072 -2.548", "O -2.397 -0.643 0.248", "O -0.492 2.195 -0.525", "O -2.026 -0.609 -2.447", "H -0.594 0.902 3.438", "H 2.567 1.189 2.824", "H 2.076 -1.952 1.659", "H -0.422 -1.128 -2.140", "H 0.228 1.598 -1.884", "H -2.572 -1.549 0.542", "H -1.425 -0.476 0.461", "H -0.282 1.353 -0.002", "H -1.456 2.208 -0.613", "H -2.271 -0.585 -1.485", "H -2.035 0.318 -2.732"], "the products' complex": ["O 1.273 -2.454 -1.148", "Si 1.006 -1.041 -0.399", "O -0.225 -1.148 0.717", "O 2.403 -0.642 0.341", "O 0.498 0.102 -1.445", "B 0.688 2.318 1.356", "O 2.077 1.894 1.163", "F 0.630 3.641 1.903", "O 0.116 2.352 -0.040", "O -1.279 2.738 -0.028", "O -0.866 -3.732 -2.166", "O -0.022 1.442 2.246", "O -2.529 0.328 0.219", "H 0.492 -2.931 -1.535", "H -0.169 -1.819 1.415", "H 0.317 0.987 -1.022", "H 2.557 2.494 0.573", "H 2.400 0.289 0.697", "H -1.778 -0.282 0.390", "H -1.189 -3.298 -2.972", "H -1.618 -3.694 -1.552", "H -0.139 0.556 1.865", "H -1.748 1.863 0.052", "H -2.896 0.038 -0.630"], "saddle 3": ["O -0.789 -2.117 -1.707", "Si -1.269 -0.750 -0.922", "O -2.896 -0.947 -0.738", "O -0.785 0.606 -1.579", "O -0.633 -0.879 0.644", "B -0.885 0.172 1.699", "O -2.295 0.418 1.723", "F -0.358 -0.347 2.912", "O -0.048 1.383 1.469", "O -0.582 2.256 0.441", "O 1.629 -1.701 0.858", "O 1.781 0.871 -2.159", "O 2.449 0.698 0.484", "H -0.048 -2.033 -2.325", "H -3.225 -0.485 0.055", "H 1.618 1.045 0.891", "H -2.509 1.269 2.129", "H 0.495 -1.365 0.745", "H 2.110 -0.808 0.688", "H 1.865 -2.300 0.129", "H 1.895 1.740 -2.571", "H 0.793 0.784 -1.989", "H -0.617 1.667 -0.387", "H 2.304 0.823 -0.490"], "intermediate 2": ["O 0.929 0.617 2.010", "Si -0.399 -0.176 1.476", "O -0.799 -1.143 2.743", "O -1.560 0.685 0.841", "O 0.226 -1.229 0.256", "B -0.567 -2.356 -0.477", "O -0.149 -2.412 -1.833", "F -0.270 -3.560 0.188", "O -1.990 -2.110 -0.229", "O -2.425 -0.951 -0.987", "O 2.304 -0.334 -0.934", "O 1.830 2.199 -0.062", "O -0.744 2.684 -0.700", "H 1.338 1.258 1.383", "H -1.679 -1.546 2.729", "H -1.120 3.508 -0.356", "H -0.512 -1.671 -2.341", "H 2.413 2.970 -0.010", "H 2.250 0.638 -0.758", "H 2.213 -0.432 -1.895", "H 0.938 2.528 -0.359", "H 1.071 -0.916 -0.244", "H -2.193 -0.208 -0.335", "H -1.105 1.958 -0.106"], "saddle 4": ["O 0.950 1.001 2.029", "Si -0.322 0.003 1.687", "O -0.698 -0.765 3.100", "O -1.550 0.727 0.984", "O 0.277 -1.221 0.711", "B -0.805 -2.034 -0.821", "O -0.431 -1.237 -1.864", "F -0.231 -3.276 -0.766", "O -2.078 -2.056 -0.221", "O -2.863 -0.876 -0.499", "O 2.689 -0.656 -0.341", "O 1.790 1.944 -0.470", "O -0.730 1.489 -1.405", "H 1.320 1.475 1.251", "H -1.370 -0.350 3.660", "H -1.322 2.114 -1.849", "H -0.695 -0.291 -1.808", "H 0.919 1.936 -0.941", "H 2.768 -1.058 -1.219", "H 2.510 0.299 -0.510", "H 2.225 2.777 -0.704", "H 1.195 -1.079 0.348", "H -2.428 -0.192 0.136", "H -1.120 1.324 -0.490"]}, "run_times": ["search by a learned potential (OrbMol-v2) plus a model of solvation (24 atoms): 560 s on 32 vCPUs (AMD EPYC).", "convergence of saddles, with the descents to their ends, by B3LYP-D4 in C-PCM water, in PySCF, 4 runs (24 atoms): 801 to 1,092 s each on 8 vCPUs (AMD EPYC).", "relaxation of the lowest candidates by B3LYP-D4 in C-PCM water, in PySCF, 5 runs (24 atoms): 125 to 733 s each on 8 vCPUs (AMD EPYC).", "vibrations by B3LYP-D4 in C-PCM water, in PySCF, 8 runs (24 atoms): 582 to 1,109 s each on 16 vCPUs (AMD EPYC, Intel Xeon).", "search by a learned potential (OrbMol-v2) plus a model of solvation, 2 runs (12 atoms): 67 to 329 s each on 16 vCPUs (AMD EPYC).", "relaxation of the lowest candidates by B3LYP-D4 in C-PCM water, in PySCF, 5 runs (4 to 12 atoms): 19 to 188 s each on 4 vCPUs (AMD EPYC).", "vibrations by B3LYP-D4 in C-PCM water, in PySCF, 5 runs (4 to 12 atoms): 13 to 260 s each on 4 vCPUs (AMD EPYC).", "search by a learned potential (OrbMol-v2) plus a model of solvation, 3 runs (4 to 9 atoms): 60 to 208 s each on 4 vCPUs (AMD EPYC).", "def2-TZVPD single points in PySCF, in four functionals in SMD water, and in ωB97M-V also in C-PCM and a vacuum, 13 runs (4 to 24 atoms): 22 to 1,469 s each on 4 vCPUs (AMD EPYC, Intel Xeon)."]}